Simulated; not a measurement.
{"material": "amorphous Y₀.₆Lu₀.₄O₁.₅ on GaP", "family": "amorphous insulators on silicon, germanium and other cubic channels", "design": {"channel": "GaP", "host": "Y", "guest": "Lu", "share": 0.4, "nitrogen": 0}, "what": "one cell of amorphous Y₀.₆Lu₀.₄O₁.₅", "formula": "Lu16Y24O60", "method": "Quenched from the melt with the learned potential PET-MAD, which also gave the vibrations, and relaxed with its cell in r²SCAN (our DFT code). The gap with vibrations is from one snapshot, so its difference from the gap at rest is noisy. A gap is at Γ. It passes over one filled level for every 20 anions, and up to as many empty ones that are spread over fewer than ten atoms. The optical permittivity is from r²SCAN in VASP.", "check_against_measurements": {"summary": "This method failed its check, against internal photoemission from one group on 12 channels and photoemission from seven groups on silicon. Between channels, a change in the insulator's conduction edge over the channel's valence edge was 0.68 eV off (root mean square), where 0.5 was allowed and predicting no change gives 0.70. A change of insulator was 0.69 eV off for electrons, against 0.64, and 0.87 for holes, against 0.92. Without silica, both were about twice as far off as predicting no change. Against internal photoemission, the conduction edges of insulators other than silica lay 0.5 eV too low on silicon, on average, and 0.5 eV too high on germanium. Barriers for holes were 0.7 eV too high on average, and Al₂O₃'s and HfO₂'s on silicon 0.9 to 2.3 eV too high. Nine of the alloy channels weren't compared, SiGe among them. The channel's gap, which the barrier for electrons subtracts, is unchecked, as are the density, the permittivity and the bonds.", "properties": {}}, "caveats": ["By our own rule, a cell is partly crystallised if its cations' strongest Bragg peak is over half a perfect crystal's. Glassy ones have 0.15 to 0.4 of it, and some lie between.", "The hybrid's gaps of these glasses can miss those of real films by about 2 eV either way. Silica's is 9.9 eV against a measured 8.9 (Afanas'ev and Stesmans, 2000)."], "quench_ps": 14.4, "partly_crystallised": false, "density_g_cm3": 6.736, "optical_permittivity_zz": 3.79, "gap_ev": {"r2scan": 3.76, "hse06": 4.807, "dielectric_dependent_pbe0": 5.666, "dielectric_dependent_pbe0_with_vibrations": 5.438}, "cations": {"Lu": {"anions_around": 6.062, "median_bond_angstrom": 2.215}, "Y": {"anions_around": 6.458, "median_bond_angstrom": 2.305}}, "largest_force_left_ev_angstrom": 0.053, "structure_from_learned_potential": {"lattice_angstrom": [[11.405, 0.0, 0.0], [0.0, 11.405, 0.0], [0.0, 0.0, 11.405]], "sites_fractional": [["O", 0.3992, 0.194, 0.8249], ["Y", 0.7465, 0.95, 0.9947], ["O", 0.4646, 0.6917, 0.7782], ["O", 0.8688, 0.0389, 0.117], ["Y", 0.5559, 0.2753, 0.61], ["Y", 0.7374, 0.6579, 0.1376], ["O", 0.3187, 0.5422, 0.0873], ["Y", 0.5546, 0.5132, 0.374], ["O", 0.2142, 0.703, 0.583], ["O", 0.342, 0.0218, 0.0539], ["Lu", 0.2439, 0.2322, 0.4895], ["O", 0.2555, 0.7306, 0.9454], ["Y", 0.2989, 0.518, 0.5801], ["O", 0.1076, 0.8699, 0.1264], ["O", 0.7874, 0.5347, 0.9979], ["Lu", 0.2604, 0.1795, 0.9799], ["Lu", 0.478, 0.926, 0.126], ["Y", 0.0411, 0.6019, 0.3285], ["O", 0.4088, 0.2648, 0.0595], ["Lu", 0.8315, 0.6533, 0.8521], ["O", 0.6469, 0.2688, 0.7794], ["O", 0.9008, 0.1062, 0.6075], ["Y", 0.0527, 0.8346, 0.9399], ["Lu", 0.4801, 0.1982, 0.2226], ["O", 0.7614, 0.5083, 0.7478], ["O", 0.7632, 0.1654, 0.9562], ["O", 0.7062, 0.7443, 0.7352], ["O", 0.4066, 0.1575, 0.5441], ["O", 0.4999, 0.483, 0.9184], ["Y", 0.6117, 0.5852, 0.6581], ["Y", 0.7294, 0.804, 0.4221], ["O", 0.4484, 0.379, 0.2802], ["Lu", 0.4948, 0.4339, 0.0963], ["O", 0.2375, 0.4121, 0.4397], ["O", 0.1697, 0.911, 0.7949], ["O", 0.4213, 0.0336, 0.2844], ["O", 0.1338, 0.1455, 0.8343], ["O", 0.987, 0.8653, 0.6229], ["O", 0.2147, 0.3602, 0.9185], ["Y", 0.0388, 0.2329, 0.2442], ["Y", 0.1573, 0.5488, 0.9332], ["Lu", 0.9591, 0.1463, 0.9746], ["Lu", 0.2853, 0.7658, 0.7493], ["O", 0.8542, 0.546, 0.2545], ["O", 0.4032, 0.9103, 0.7004], ["O", 0.8387, 0.9613, 0.4022], ["Y", 0.7542, 0.1894, 0.171], ["O", 0.2306, 0.6253, 0.3106], ["Y", 0.0625, 0.9432, 0.465], ["Y", 0.0276, 0.688, 0.6191], ["O", 0.2365, 0.2197, 0.2944], ["O", 0.0168, 0.683, 0.8154], ["O", 0.6537, 0.1052, 0.5792], ["O", 0.9894, 0.449, 0.9045], ["O", 0.2388, 0.3282, 0.6596], ["O", 0.8496, 0.7813, 0.0003], ["O", 0.6545, 0.3821, 0.4864], ["Y", 0.9313, 0.9001, 0.2298], ["Lu", 0.5209, 0.0371, 0.4463], ["O", 0.547, 0.8552, 0.4417], ["O", 0.2319, 0.9069, 0.3879], ["O", 0.9105, 0.2879, 0.0982], ["Lu", 0.2263, 0.7144, 0.1427], ["O", 0.468, 0.4406, 0.6576], ["O", 0.6034, 0.0632, 0.101], ["Y", 0.5621, 0.1774, 0.9421], ["O", 0.2593, 0.5504, 0.7717], ["Lu", 0.0284, 0.0224, 0.7197], ["Y", 0.7679, 0.117, 0.7485], ["O", 0.0772, 0.4231, 0.2307], ["Y", 0.086, 0.3239, 0.7773], ["O", 0.6282, 0.306, 0.0988], ["O", 0.0443, 0.0482, 0.3078], ["O", 0.9902, 0.7756, 0.3774], ["Y", 0.4425, 0.66, 0.9655], ["O", 0.7477, 0.8168, 0.2349], ["O", 0.5675, 0.8136, 0.9853], ["Lu", 0.5627, 0.8529, 0.7833], ["O", 0.1572, 0.0835, 0.5818], ["Y", 0.8269, 0.4504, 0.4291], ["O", 0.98, 0.5371, 0.501], ["O", 0.0627, 0.6241, 0.0928], ["O", 0.869, 0.2692, 0.3496], ["O", 0.6332, 0.1482, 0.3348], ["O", 0.635, 0.0105, 0.8438], ["Y", 0.7859, 0.3707, 0.8812], ["Lu", 0.2625, 0.4307, 0.2608], ["Y", 0.3584, 0.7688, 0.3986], ["Lu", 0.9462, 0.4704, 0.0953], ["O", 0.1144, 0.1435, 0.0886], ["Lu", 0.7978, 0.1281, 0.4564], ["O", 0.5744, 0.5795, 0.1899], ["O", 0.9203, 0.9847, 0.8735], ["O", 0.442, 0.6099, 0.4835], ["O", 0.7044, 0.6138, 0.4711], ["Y", 0.3021, 0.0681, 0.7132], ["Lu", 0.3718, 0.3896, 0.8136], ["O", 0.9139, 0.2426, 0.8063], ["Y", 0.2236, 0.0152, 0.2228], ["O", 0.3828, 0.79, 0.205]]}, "structure_after_r2scan": {"lattice_angstrom": [[11.303, 0.118, -0.057], [0.118, 11.581, 0.247], [-0.057, 0.247, 11.105]], "sites_fractional": [["O", 0.3948, 0.2107, 0.8096], ["Y", 0.7503, 0.9486, 0.0001], ["O", 0.4663, 0.7055, 0.7914], ["O", 0.8732, 0.042, 0.129], ["Y", 0.5404, 0.2737, 0.6172], ["Y", 0.7292, 0.6603, 0.1466], ["O", 0.3166, 0.5371, 0.0916], ["Y", 0.5282, 0.4866, 0.3884], ["O", 0.197, 0.7303, 0.5768], ["O", 0.3477, 0.035, 0.048], ["Lu", 0.2494, 0.2409, 0.486], ["O", 0.2492, 0.7333, 0.9519], ["Y", 0.2811, 0.5321, 0.5574], ["O", 0.0981, 0.8714, 0.1193], ["O", 0.7805, 0.5378, 0.0113], ["Lu", 0.2577, 0.196, 0.9698], ["Lu", 0.4825, 0.9264, 0.1198], ["Y", 0.0334, 0.596, 0.3336], ["O", 0.4151, 0.268, 0.0505], ["Lu", 0.8382, 0.6437, 0.8571], ["O", 0.6425, 0.272, 0.7828], ["O", 0.898, 0.1379, 0.609], ["Y", 0.0472, 0.8414, 0.9305], ["Lu", 0.4473, 0.181, 0.2283], ["O", 0.7509, 0.5118, 0.7547], ["O", 0.7632, 0.1472, 0.958], ["O", 0.7148, 0.7481, 0.7125], ["O", 0.4025, 0.1539, 0.5493], ["O", 0.4992, 0.501, 0.9163], ["Y", 0.6001, 0.5926, 0.662], ["Y", 0.7443, 0.796, 0.4438], ["O", 0.4643, 0.3586, 0.2615], ["Lu", 0.5162, 0.4271, 0.0925], ["O", 0.3379, 0.402, 0.4346], ["O", 0.1782, 0.92, 0.79], ["O", 0.4131, 0.9947, 0.2971], ["O", 0.1327, 0.1582, 0.8233], ["O", 0.9911, 0.8821, 0.6144], ["O", 0.2072, 0.3719, 0.9117], ["Y", 0.0336, 0.2219, 0.2498], ["Y", 0.1544, 0.5598, 0.935], ["Lu", 0.9602, 0.1456, 0.9731], ["Lu", 0.2863, 0.7676, 0.748], ["O", 0.8543, 0.5418, 0.2635], ["O", 0.4107, 0.9124, 0.6793], ["O", 0.817, 0.9679, 0.4041], ["Y", 0.7465, 0.1878, 0.17], ["O", 0.2274, 0.5961, 0.3284], ["Y", 0.1214, 0.9091, 0.4741], ["Y", 0.0111, 0.6987, 0.6139], ["O", 0.2533, 0.2144, 0.2898], ["O", 0.0208, 0.6915, 0.8134], ["O", 0.6468, 0.1039, 0.5917], ["O", 0.9793, 0.4736, 0.9045], ["O", 0.19, 0.3564, 0.6198], ["O", 0.8502, 0.7806, 0.9906], ["O", 0.652, 0.3635, 0.4862], ["Y", 0.9291, 0.9053, 0.2538], ["Lu", 0.5232, 0.0303, 0.4651], ["O", 0.5639, 0.8515, 0.4606], ["O", 0.2269, 0.842, 0.3269], ["O", 0.9117, 0.2871, 0.0925], ["Lu", 0.2187, 0.718, 0.1635], ["O", 0.4607, 0.4463, 0.6521], ["O", 0.5991, 0.065, 0.1088], ["Y", 0.5571, 0.1744, 0.9382], ["O", 0.2582, 0.5631, 0.7618], ["Lu", 0.0305, 0.0371, 0.7022], ["Y", 0.7681, 0.1245, 0.7551], ["O", 0.0778, 0.4059, 0.254], ["Y", 0.07, 0.3432, 0.7703], ["O", 0.6522, 0.3137, 0.0531], ["O", 0.0625, 0.0338, 0.3251], ["O", 0.9791, 0.7655, 0.4038], ["Y", 0.441, 0.6698, 0.9907], ["O", 0.7556, 0.8105, 0.2455], ["O", 0.5812, 0.814, 0.9945], ["Lu", 0.5726, 0.8534, 0.7742], ["O", 0.1739, 0.0729, 0.569], ["Y", 0.8182, 0.4493, 0.4426], ["O", 0.9813, 0.5322, 0.5142], ["O", 0.065, 0.6144, 0.1125], ["O", 0.8581, 0.2616, 0.3378], ["O", 0.611, 0.1459, 0.3381], ["O", 0.629, 0.0091, 0.8461], ["Y", 0.7714, 0.3729, 0.8951], ["Lu", 0.2687, 0.428, 0.2505], ["Y", 0.4031, 0.7779, 0.378], ["Lu", 0.9426, 0.4675, 0.1043], ["O", 0.1179, 0.1454, 0.0891], ["Lu", 0.7849, 0.1326, 0.4585], ["O", 0.5714, 0.5698, 0.2001], ["O", 0.9237, 0.9929, 0.8647], ["O", 0.4416, 0.6252, 0.4905], ["O", 0.6972, 0.5998, 0.4751], ["Y", 0.3069, 0.063, 0.7176], ["Lu", 0.3746, 0.4137, 0.8175], ["O", 0.9064, 0.2584, 0.8164], ["Y", 0.2156, 0.004, 0.2043], ["O", 0.4033, 0.7661, 0.1758]]}, "run_times": ["r²SCAN and HSE06 on the channel's crystal in our DFT code (8 atoms): 15 s on 16 vCPUs (AMD EPYC).", "melt, quench and vibrations of the glass with PET-MAD, 6 runs (100 atoms): 1,882 to 2,860 s each on 4 vCPUs (AMD EPYC).", "r²SCAN relaxation of the glass in our DFT code, 6 runs (100 atoms): 301 to 1,227 s each on 16 vCPUs (AMD EPYC, Intel Xeon).", "levels of the glass in our DFT code, once with HSE06 and twice with dielectric-dependent PBE0, 6 runs (100 atoms): 494 to 802 s each on 16 vCPUs (AMD EPYC, Intel Xeon).", "melt and quench of the insulator on the channel with PET-MAD, 10 runs (215 atoms): 1,007 to 3,226 s each on 16 vCPUs (AMD EPYC).", "r²SCAN relaxation of the stack in our DFT code, 10 runs (215 atoms): 233 to 725 s each on 16 vCPUs (AMD EPYC, Intel Xeon)."]}